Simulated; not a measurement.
{"formula": "Li2NdPmSe4", "space_group": "P2/m", "property": "band gap", "method": {"name": "HSE06, without phonons or spin–orbit coupling", "program": "our DFT code", "known_error": "In our tests on six semiconductors with 4f electrons in the core, HSE06's gap was narrower than the measured one, mostly an edge of absorption, by 0.35 eV on average and by up to 0.6."}, "notes": ["Real 4f levels can lie within the gap, and absorb light below it.", "Coordinates of k are in the reciprocal axes of the conventional cell.", "The remaining notes are on the crystal's structure and ground state.", "Nd and Pm are calculated as trivalent, with their 4f electrons held in the core, so those moments and levels are left out. Their PAW files are pslibrary's, regenerated with an added f projector that was set by agreement with VASP."], "structure": {"cell": {"a": 6.965, "b": 4.185, "c": 7.249, "beta": 110.3}, "sites": [["Li", "1a", 0, 0, 0], ["Li", "1f", 0, 0.5, 0.5], ["Nd", "1e", 0.5, 0.5, 0], ["Pm", "1g", 0.5, 0, 0.5], ["Se", "2m", 0.2422, 0, 0.7458], ["Se", "2n", 0.243, 0.5, 0.2493]], "relaxed_in": "r²SCAN", "starting_structure": "a calculated one from the Alexandria database"}, "values": {"band_gap_eV": 2.13, "gap_type": "direct", "valence_top_at": "Γ", "conduction_bottom_at": "Γ", "least_direct_gap_eV": 2.13}, "ground_state": {"method": "r²SCAN", "program": "our DFT code", "energy_above_hull_meV_per_atom": 0, "band_gap_eV": 1.74, "magnetic_order_without_4f_moments": "none"}, "notes_on_the_results": {"notes": ["The conduction bands are as low at the zone-boundary point k = (0.5, 0.5, −0.5), to within 0.01 eV."]}, "run_times": {"this_property": ["Our DFT code, HSE06 single point with band energies (8 atoms, 48 k-points, bands at 3 k-points): 71 s on 16 vCPUs (Intel Xeon)."]}}